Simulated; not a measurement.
{"molecule": "Nb(iPr)F4", "what": "How tetrafluoro(isopropyl)niobium ionises, takes up an electron and breaks into ions, in the gas", "formula": "C3H7F4Nb", "ligands": {"iPr": "isopropyl"}, "about": "Each species is calculated as one molecule in vacuum, in its lowest form found. Molecules are chosen to fill series, and some have never been made.", "series": ["The ions of NbF4X, in the gas", "Ions by the loss of X from NbF4X, in the gas", "Ions by the loss of F from NbF4X, in the gas"], "method": {"program": "PySCF 2.15.1, with density fitting. Our own code converges most of its orbitals, by direct minimisation, moves the atoms, and does some of its sums in a faster order.", "structures": "Relaxed in ωB97X-D3(BJ) and def2-TZVP (def2-SVP on C and H past 12 atoms), with core potentials beyond Kr, and with diffuse s and p functions for an anion. Differences of its forces gave the harmonic vibrations. Hirshfeld's charges and spins rest on spherical, spin-restricted Hartree–Fock atoms in their ground configurations, with fractional fillings.", "search": "A neutral's shapes, conformers and spins were searched with the learned potential OrbMol-v2, and then with DFT. Each ion was relaxed in its likely spins, first in def2-SVP, from the neutral's structure, from forms that the potential proposed and, with up to 8 atoms, from stretched and bent ones. It's the lowest form that any start reached, even if its bonds changed. Other isomers weren't searched for, and may lie lower.", "energies": "Differences of single points on those structures, with all electrons and scalar relativity (X2C), in x2c-TZVPPall with diffuse s, p and d functions (on H, x2c-TZVPall with a diffuse s). Each electronic state is the lowest found in ωB97X-D3(BJ), and the other methods start from it. Open shells are unrestricted, and so is a singlet where that was found to lower it. The main method is ωB97M-V, whose VV10 term is added after convergence, and B2GP-PLYP is a double hybrid. Each species has the spin that is lowest in ωB97M-V, unless all three other functionals put another lower. PBE0, and r²SCAN more so, tend to spread a hole or an extra electron too widely, which makes such ions too stable. An anion counts only if it holds its electron, in ωB97M-V and at its own structure, since the energy of one that doesn't depends on the basis.", "shared_terms": "Every method's value includes the same spin–orbit shift, from two-component X2C with Boettger's screening, in a split-valence basis, with 30% exact and 70% non-collinear Slater exchange, whose spin part is scaled where a transition metal's spin would otherwise change. In tests that scaling itself lowered a state by up to 0.14 eV (2% of an ionisation energy), and which states had it isn't recorded. The shift can also miss much of a degenerate level's lowering, which matters most in small radicals of heavy metals. Adiabatic values and thresholds are for 0 K, with the same unscaled zero-point energies. Vertical ones have none. An affinity is positive where the anion lies below the neutral.", "neutrals_whose_search_was_refined_in_PBE0-D3(BJ)_in_dft": ["Nb(iPr)F4", "NbF4", "iPr"]}, "checks_against_measurements": ["On 24 measured vertical ionisation energies of transition metals' compounds (d⁰ and d¹⁰ halides and oxides, metallocenes and two carbonyls), ωB97M-V is off by a mean of 0.22 eV (2.3%), which passes the limit of 5% that was set beforehand, as do its trends. It had no case like this one, so this counts as unchecked.", "On 23 measured adiabatic ionisation energies of transition metals' compounds (small oxides, carbonyls, Cp compounds and three monofluorides), ωB97M-V is off by a mean of 0.22 eV (2.9%), which passes the limit of 5% that was set beforehand, as do its trends. It had no case like this one, so this counts as unchecked.", "On 36 measured adiabatic electron affinities of transition metals' compounds (mostly oxides and carbonyls, with only two halides), ωB97M-V is off by a mean of 0.20 eV (9.8%), which passes the limit of 12% that was set beforehand, as do its trends. It had no case like this one, so this counts as unchecked.", "On 14 measured vertical detachment energies (two thirds of them of metal halides' closed-shell anions), ωB97M-V is off by a mean of 0.13 eV (2.7%), but that is too few to judge. It gave no value for 1 more. Its mean signed error is -2.0%, and its largest is 0.22 eV. Its differences between related molecules are 17% off, and 5 of the 5 that are clearly not zero have the right sign. The other methods' mean errors are PBE0-D3(BJ) 11.1% on 14, r²SCAN-D4 15.0% on 14, B2GP-PLYP-D3(BJ) 5.4% on 14, CCSD(T) 1.2% on 14.", "On 16 measured thresholds of dissociative ionisation (of halomethanes, three hydrides and three carbonyls), ωB97M-V is off by a mean of 0.25 eV (2.1%), which passes the limit of 3% that was set beforehand, as do its trends. It had no case like this one, so this counts as unchecked.", "Vertical affinities and the other thresholds have no check of their own."], "check_of_the_search": "120 of these molecules, of up to 25 atoms, were drawn at random and calculated again from other starts, with twice the search. Of 63 main-group ones, 59 kept their ionisation energies and adiabatic affinity within 0.05 eV (about 0.5% of an ionisation energy), and in 1 a value changed by over 0.2 eV or only one search found the ion. Of 57 with a transition metal, 54 kept their ionisation energies and adiabatic affinity within 0.05 eV (about 0.5% of an ionisation energy), and in none a value changed by over 0.2 eV or only one search found the ion.", "check_in_a_second_code": "Psi4 1.11 repeated ωB97M-V's single points for 56 small molecules drawn at random, from its own first guess and with no search for the electronic state. Of 99 adiabatic ionisation energies and affinities, 88 agree within 0.02 eV (about 0.2% of an ionisation energy, or 1% of an affinity), and 9 differ by over 0.1 eV. In 8 of those Psi4's total energies are the higher, as they would be if it stopped in a higher state. The median difference is 0.3 meV. ", "doubts": ["Some of these results are doubtful; see the notes after them."], "ionisation": {"vertical_ionisation_energy": {"eV": {"ωB97M-V": 10.23, "PBE0-D3(BJ)": 10.08, "r²SCAN-D4": 9.83, "B2GP-PLYP-D3(BJ)": 10.21}, "agreement": "They agree on its sign, and span 0.40 eV (4% of ωB97M-V's).", "of_which_eV": {"spin–orbit": 0.0}}, "adiabatic_ionisation_energy": {"eV": {"ωB97M-V": 8.99, "PBE0-D3(BJ)": 8.85, "r²SCAN-D4": 8.7, "B2GP-PLYP-D3(BJ)": 9.0}, "agreement": "They agree on its sign, and span 0.30 eV (3% of ωB97M-V's).", "of_which_eV": {"zero-point": -0.04, "spin–orbit": 0.0}}, "the_ion's_relaxation_from_the_neutral's_structure_in_ωB97M-V_eV": -1.2, "the_orbital_that_is_emptied_in_ωB97M-V": {"percent_on": {"C 2p": 50, "Nb 4d": 22, "H 1s": 15, "F 2p": 6}, "rms_radius_Å": 1.8, "without_that_electron_it_is_a": "doublet"}}, "attachment": {"vertical_electron_affinity": {"eV": {"ωB97M-V": 1.01, "PBE0-D3(BJ)": 0.93, "r²SCAN-D4": 0.74, "B2GP-PLYP-D3(BJ)": 0.89}, "agreement": "They agree on its sign, and span 0.27 eV (27% of ωB97M-V's).", "of_which_eV": {"spin–orbit": 0.0}}, "adiabatic_electron_affinity": {"eV": {"ωB97M-V": 1.67, "PBE0-D3(BJ)": 1.51, "r²SCAN-D4": 1.32, "B2GP-PLYP-D3(BJ)": 1.55}, "agreement": "They agree on its sign, and span 0.35 eV (21% of ωB97M-V's).", "of_which_eV": {"zero-point": 0.07, "spin–orbit": 0.0}}, "anion's_vertical_detachment_energy": {"eV": {"ωB97M-V": 2.19, "PBE0-D3(BJ)": 2.07, "r²SCAN-D4": 1.76, "B2GP-PLYP-D3(BJ)": 2.04}, "agreement": "They agree on its sign, and span 0.43 eV (20% of ωB97M-V's).", "of_which_eV": {"spin–orbit": 0.0}}, "the_ion's_relaxation_from_the_neutral's_structure_in_ωB97M-V_eV": -0.59, "the_extra_electron's_orbital_in_the_relaxed_anion_in_ωB97M-V": {"percent_on": {"Nb 4d": 76, "F 2p": 15, "beyond the free atoms' filled and partly filled shells": 7}, "rms_radius_Å": 1.3, "without_that_electron_it_is_a": "singlet"}}, "breaking": {"a_threshold_is": "The least energy that an electron has to bring, for two parts at rest in their lowest forms. An ion can appear later than that, since no barrier or rate of breaking is calculated, and attachment happens only at the molecule's resonances, which aren't calculated either. A negative threshold means that the step gives out energy. To break a bond into neutrals or an ion pair, an electron usually has to excite the molecule first, which can take several eV more than the energy given. Only the breaks that are listed were calculated, and another, such as one within a ligand or the loss of H2 or HX, may need less.", "breaks": [{"parts": [{"species": "NbF4", "name": "niobium tetrafluoride", "spins": {"NbF4": "doublet", "NbF4⁺": "singlet", "NbF4⁻": "singlet"}, "in_ωB97M-V_eV": {"adiabatic ionisation energy": 8.25, "adiabatic electron affinity": 1.66}}, {"species": "iPr", "name": "isopropyl radical", "spins": {"iPr": "doublet", "iPr⁺": "singlet", "iPr⁻": "singlet"}, "in_ωB97M-V_eV": {"adiabatic ionisation energy": 7.24, "adiabatic electron affinity": -0.29}}], "thresholds": [{"bond dissociation energy at 0 K": "Nb(iPr)F4 → NbF4 + iPr", "eV": {"ωB97M-V": 2.06, "PBE0-D3(BJ)": 2.02, "r²SCAN-D4": 2.09, "B2GP-PLYP-D3(BJ)": 2.17}, "agreement": "They agree on its sign, and span 0.15 eV (7% of ωB97M-V's).", "of_which_eV": {"zero-point": -0.16, "spin–orbit": 0.0}}, {"dissociative ionisation": "e⁻ + Nb(iPr)F4 → NbF4⁺ + iPr + 2 e⁻", "eV": {"ωB97M-V": 10.31, "PBE0-D3(BJ)": 10.21, "r²SCAN-D4": 10.08, "B2GP-PLYP-D3(BJ)": 10.34}, "agreement": "They agree on its sign, and span 0.26 eV (3% of ωB97M-V's).", "of_which_eV": {"zero-point": -0.12, "spin–orbit": 0.0}, "dissociation_energy_of_Nb(iPr)F4⁺_into_these_in_ωB97M-V_eV": 1.32}, {"dissociative ionisation": "e⁻ + Nb(iPr)F4 → NbF4 + iPr⁺ + 2 e⁻", "eV": {"ωB97M-V": 9.3, "PBE0-D3(BJ)": 9.39, "r²SCAN-D4": 9.51, "B2GP-PLYP-D3(BJ)": 9.51}, "agreement": "They agree on its sign, and span 0.21 eV (2% of ωB97M-V's).", "of_which_eV": {"zero-point": -0.15, "spin–orbit": 0.0}, "dissociation_energy_of_Nb(iPr)F4⁺_into_these_in_ωB97M-V_eV": 0.31}, {"dissociative attachment": "e⁻ + Nb(iPr)F4 → NbF4⁻ + iPr", "eV": {"ωB97M-V": 0.4, "PBE0-D3(BJ)": 0.65, "r²SCAN-D4": 0.76, "B2GP-PLYP-D3(BJ)": 0.58}, "agreement": "They agree on its sign, and span 0.36 eV (90% of ωB97M-V's).", "of_which_eV": {"zero-point": -0.19, "spin–orbit": 0.0}, "dissociation_energy_of_Nb(iPr)F4⁻_into_these_in_ωB97M-V_eV": 2.06}, {"dissociative attachment": "e⁻ + Nb(iPr)F4 → NbF4 + iPr⁻", "eV": {"ωB97M-V": 2.35, "PBE0-D3(BJ)": 2.43, "r²SCAN-D4": 2.51, "B2GP-PLYP-D3(BJ)": 2.52}, "agreement": "They agree on its sign, and span 0.17 eV (7% of ωB97M-V's).", "of_which_eV": {"zero-point": -0.21, "spin–orbit": 0.0}, "dissociation_energy_of_Nb(iPr)F4⁻_into_these_in_ωB97M-V_eV": 4.02}, {"ion pair": "e⁻ + Nb(iPr)F4 → NbF4⁻ + iPr⁺ + e⁻", "eV": {"ωB97M-V": 7.64, "PBE0-D3(BJ)": 8.03, "r²SCAN-D4": 8.18, "B2GP-PLYP-D3(BJ)": 7.92}, "agreement": "They agree on its sign, and span 0.54 eV (7% of ωB97M-V's).", "of_which_eV": {"zero-point": -0.18, "spin–orbit": 0.0}}]}, {"parts": [{"species": "Nb(iPr)F3", "name": "trifluoro(isopropyl)niobium", "spins": {"Nb(iPr)F3": "doublet", "Nb(iPr)F3⁺": "singlet", "Nb(iPr)F3⁻": "singlet"}, "in_ωB97M-V_eV": {"adiabatic ionisation energy": 7.14, "adiabatic electron affinity, to Nb(iPr)F3⁻ (rearranged)": 1.03}, "notes": ["Nb(iPr)F3⁻ has 1 new Nb–H contact at a bonding distance (2.08 Å)."]}, {"species": "F", "name": "fluorine atom", "spins": {"F": "doublet", "F⁺": "triplet", "F⁻": "singlet"}, "in_ωB97M-V_eV": {"adiabatic ionisation energy": 17.43, "adiabatic electron affinity": 3.34}}], "thresholds": [{"bond dissociation energy at 0 K": "Nb(iPr)F4 → Nb(iPr)F3 + F", "eV": {"ωB97M-V": 5.34, "PBE0-D3(BJ)": 5.26, "r²SCAN-D4": 5.59, "B2GP-PLYP-D3(BJ)": 5.4}, "agreement": "They agree on its sign, and span 0.33 eV (6% of ωB97M-V's).", "of_which_eV": {"zero-point": -0.11, "spin–orbit": 0.0}}, {"dissociative ionisation": "e⁻ + Nb(iPr)F4 → Nb(iPr)F3⁺ + F + 2 e⁻", "eV": {"ωB97M-V": 12.48, "PBE0-D3(BJ)": 12.34, "r²SCAN-D4": 12.51, "B2GP-PLYP-D3(BJ)": 12.49}, "agreement": "They agree on its sign, and span 0.17 eV (1% of ωB97M-V's).", "of_which_eV": {"zero-point": -0.07, "spin–orbit": 0.0}, "dissociation_energy_of_Nb(iPr)F4⁺_into_these_in_ωB97M-V_eV": 3.5}, {"dissociative ionisation": "e⁻ + Nb(iPr)F4 → Nb(iPr)F3 + F⁺ + 2 e⁻", "eV": {"ωB97M-V": 22.77, "PBE0-D3(BJ)": 22.69, "r²SCAN-D4": 23.11, "B2GP-PLYP-D3(BJ)": 22.77}, "agreement": "They agree on its sign, and span 0.42 eV (2% of ωB97M-V's).", "of_which_eV": {"zero-point": -0.11, "spin–orbit": 0.0}, "dissociation_energy_of_Nb(iPr)F4⁺_into_these_in_ωB97M-V_eV": 13.78}, {"dissociative attachment": "e⁻ + Nb(iPr)F4 → Nb(iPr)F3⁻ (rearranged) + F", "eV": {"ωB97M-V": 4.31, "PBE0-D3(BJ)": 4.44, "r²SCAN-D4": 4.76, "B2GP-PLYP-D3(BJ)": 4.44}, "agreement": "They agree on its sign, and span 0.45 eV (10% of ωB97M-V's).", "of_which_eV": {"zero-point": -0.14, "spin–orbit": -0.01}, "dissociation_energy_of_Nb(iPr)F4⁻_into_these_in_ωB97M-V_eV": 5.98}, {"dissociative attachment": "e⁻ + Nb(iPr)F4 → Nb(iPr)F3 + F⁻", "eV": {"ωB97M-V": 2.01, "PBE0-D3(BJ)": 2.04, "r²SCAN-D4": 2.3, "B2GP-PLYP-D3(BJ)": 2.05}, "agreement": "They agree on its sign, and span 0.29 eV (14% of ωB97M-V's).", "of_which_eV": {"zero-point": -0.11, "spin–orbit": 0.0}, "dissociation_energy_of_Nb(iPr)F4⁻_into_these_in_ωB97M-V_eV": 3.67}, {"ion pair": "e⁻ + Nb(iPr)F4 → Nb(iPr)F3⁺ + F⁻ + e⁻", "eV": {"ωB97M-V": 9.15, "PBE0-D3(BJ)": 9.12, "r²SCAN-D4": 9.22, "B2GP-PLYP-D3(BJ)": 9.13}, "agreement": "They agree on its sign, and span 0.10 eV (1% of ωB97M-V's).", "of_which_eV": {"zero-point": -0.07, "spin–orbit": 0.0}}]}], "notes": ["In ωB97M-V the lowest dissociative ionisation here is e⁻ + Nb(iPr)F4 → NbF4 + iPr⁺ + 2 e⁻, at 9.30 eV. It's the lowest in the other methods too.", "In ωB97M-V the lowest dissociative attachment here is e⁻ + Nb(iPr)F4 → NbF4⁻ + iPr, at 0.40 eV. It's the lowest in the other methods too."]}, "structures": [{"species": "Nb(iPr)F4", "spin": "singlet", "in_ωB97X-D3(BJ)": {"parts": [{"part": "Nb", "count": 1, "Hirshfeld_charge_e": 1.02}, {"part": "iPr", "count": 1, "distances_Å": {"Nb–C": 2.123}, "Hirshfeld_charge_e": -0.02}, {"part": "F", "count": 2, "distances_Å": {"Nb–F": 1.877}, "Hirshfeld_charge_e": -0.25}, {"part": "F", "count": 2, "distances_Å": {"Nb–F": 1.848}, "Hirshfeld_charge_e": -0.24}], "angles_degrees": {"C–Nb–F": [86, 116, 117], "F–Nb–F": [90, 93, 127, 172]}, "zero_point_energy_eV": 2.795, "atoms_Å": "Nb 0.000 0.000 0.000; C -2.679 0.000 -1.555; C -1.284 -0.620 -1.572; C -0.467 -0.276 -2.826; H -3.294 -0.433 -2.362; H -2.635 1.089 -1.704; H -3.204 -0.191 -0.605; H -1.350 -1.716 -1.461; H -0.330 0.813 -2.932; H -0.993 -0.628 -3.729; H 0.527 -0.754 -2.826; F -0.736 1.712 -0.232; F -0.677 -0.158 1.712; F 0.662 -1.759 -0.003; F 1.671 0.645 -0.485"}}, {"species": "Nb(iPr)F4⁺", "spin": "doublet", "⟨S²⟩_in_ωB97M-V": 0.75, "starts_relaxed": {"by the learned potential": 24, "by DFT": 3}, "in_ωB97X-D3(BJ)": {"parts": [{"part": "Nb", "count": 1, "Hirshfeld_charge_e": 1.26, "Hirshfeld_spin": 0.17}, {"part": "iPr", "count": 1, "distances_Å": {"Nb–C": 2.54}, "Hirshfeld_charge_e": 0.34, "Hirshfeld_spin": 0.77}, {"part": "F", "count": 4, "distances_Å": {"Nb–F": 1.809}, "Hirshfeld_charge_e": -0.15, "Hirshfeld_spin": 0.01}], "angles_degrees": {"C–Nb–F": [80, 82, 83, 176], "F–Nb–F": [97, 99, 100, 116, 119]}, "zero_point_energy_eV": 2.75, "atoms_Å": "Nb 0.000 0.000 0.000; C -2.311 -2.093 -0.943; C -0.823 -2.211 -0.941; C -0.087 -2.359 -2.231; H -2.716 -3.092 -1.209; H -2.678 -1.395 -1.712; H -2.737 -1.845 0.040; H -0.371 -2.703 -0.059; H 1.006 -2.278 -2.131; H -0.284 -3.387 -2.601; H -0.457 -1.673 -3.009; F -0.795 0.570 -1.522; F -1.037 -0.494 1.392; F 1.605 -0.817 -0.115; F 0.527 1.629 0.588"}}, {"species": "Nb(iPr)F4⁻", "spin": "doublet", "⟨S²⟩_in_ωB97M-V": 0.75, "starts_relaxed": {"by the learned potential": 24, "by DFT": 3}, "in_ωB97X-D3(BJ)": {"parts": [{"part": "Nb", "count": 1, "Hirshfeld_charge_e": 0.74, "Hirshfeld_spin": 0.83}, {"part": "iPr", "count": 1, "distances_Å": {"Nb–C": 2.174}, "Hirshfeld_charge_e": -0.32, "Hirshfeld_spin": 0.04}, {"part": "F", "count": 2, "distances_Å": {"Nb–F": 1.906}, "Hirshfeld_charge_e": -0.33, "Hirshfeld_spin": 0.01}, {"part": "F", "count": 2, "distances_Å": {"Nb–F": 1.998}, "Hirshfeld_charge_e": -0.39, "Hirshfeld_spin": 0.06}], "angles_degrees": {"C–Nb–F": [89, 93, 108, 111], "F–Nb–F": [89, 90, 141, 178]}, "zero_point_energy_eV": 2.724, "atoms_Å": "Nb 0.000 0.000 0.000; C -2.735 -0.252 -1.555; C -1.261 -0.646 -1.649; C -0.616 -0.128 -2.942; H -3.323 -0.633 -2.416; H -2.848 0.844 -1.525; H -3.201 -0.639 -0.633; H -1.171 -1.751 -1.644; H -0.621 0.976 -2.978; H -1.159 -0.483 -3.842; H 0.433 -0.457 -3.029; F -0.373 -1.099 1.512; F 1.393 -1.301 -0.601; F 1.127 1.439 -0.543; F -1.337 1.336 0.639"}}], "notes_on_the_results": {"doubts": ["The methods disagree on the spin of Nb(iPr)F3⁻: the triplet is lower in PBE0-D3(BJ), by up to 0.03 eV. The relaxed Nb(iPr)F3⁻ is taken as the singlet in every method."]}, "run_times": ["ωB97X-D3(BJ) relaxations of a neutral species, with its vibrations, and its single points in four functionals and with spin–orbit coupling, and its ions at that structure, its Hartree–Fock orbitals and its dipole in small fields, in PySCF, 2 runs (14 to 15 atoms): 878 to 1,087 s each on 8 vCPUs (Intel Xeon).", "search over the ions' shapes, conformers and spins, with the learned potential OrbMol-v2, 4 runs (5 to 15 atoms): 22 to 56 s each on 4 vCPUs (AMD EPYC, Intel Xeon).", "ωB97X-D3(BJ) relaxations of a cation, with its vibrations, and its single points in four functionals and with spin–orbit coupling, in PySCF, 2 runs (14 to 15 atoms): 905 to 936 s each on 8 vCPUs (AMD EPYC, Intel Xeon).", "ωB97X-D3(BJ) relaxations of an anion, with its vibrations, and its single points in four functionals and with spin–orbit coupling, in PySCF, 2 runs (14 to 15 atoms): 1,329 to 1,758 s each on 8 vCPUs (AMD EPYC, Intel Xeon).", "ωB97X-D3(BJ) relaxations of a neutral species, with its vibrations, and its single points in four functionals and with spin–orbit coupling, and its ions at that structure, its Hartree–Fock orbitals and its dipole in small fields, in PySCF, 3 runs (1 to 10 atoms): 14 to 606 s each on 4 vCPUs (AMD EPYC).", "ωB97X-D3(BJ) relaxations of a cation, with its vibrations, and its single points in four functionals and with spin–orbit coupling, in PySCF, 3 runs (1 to 10 atoms): 10 to 274 s each on 4 vCPUs (AMD EPYC).", "ωB97X-D3(BJ) relaxations of an anion, with its vibrations, and its single points in four functionals and with spin–orbit coupling, in PySCF, 3 runs (1 to 10 atoms): 13 to 918 s each on 4 vCPUs (AMD EPYC).", "search over shapes, conformers and spins, with the learned potential OrbMol-v2 (14 atoms): 25 s on 4 vCPUs (AMD EPYC)."]}